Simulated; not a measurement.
{"title": "The residual resistivity of Mo (bcc) with Ru on sites of Mo, 3.0 for each 100 of all its sites", "composition, at.%": {"Mo": 97.0, "Ru": 3.0}, "the perfect crystal": "Mo (bcc), Im-3m (229)", "series": ["The residual resistivity of Mo (bcc) with Ru on sites of Mo", "The residual resistivity of Mo (bcc) with defects, about 3 for each 100 of all the crystal's sites", "The residual resistivity of metals with Ru on sites of the host, about 3 for each 100 of all the crystal's sites"], "method": "The Kubo–Greenwood formula, summed by our own script on the levels and velocities of plane-wave PAW DFT in VASP 6.6.1, in r²SCAN, PBEsol and LDA, all on structures that PBEsol relaxed at 400 eV on 2×2×2 k-points. Each method has one self-consistent run on each cell, on 8 other inequivalent k-points, at 400 eV, with a Gaussian smearing of 0.1 eV and the PBE PAW datasets Mo and Ru. The runs have no spin, and no moments were tried. A periodic cell conducts perfectly by itself, so each one's conductivity, as a mean over directions, was summed with an added scattering rate η of 0.1 to 0.5 eV (a Lorentzian's half width), and fitted to 1/(ρ + aη) + cη. The result is the cells' mean ρ, and the extrapolation is our own. The atoms are at rest, so it leaves out phonons, as well as grain boundaries, surfaces, spin–orbit coupling and localisation beyond the cell.", "structures found by": "Three supercells of different shapes each had 200 Mo sites. In each, 6 random Mo atoms were replaced by Ru. Each cell was shaken and relaxed on the learned potential PET-MAD, and PBEsol then relaxed its atoms and its cell. The disorder is frozen in, and wasn't annealed. We didn't calculate whether the crystal would hold so much, or would hold it in this form, so a real film may instead have other defects, clusters or a second phase.", "our tests": "We compared about 680 of our results with about 3 defects for each 100 sites, in PBEsol, with the dilute limit by another method and program, which they needn't match exactly. In hosts with ample carriers, about 530 defects with no spin gave a median of 0.99 times that limit, with four fifths between 0.78 and 1.22 times, and all between 0.3 and 2.5. Another 70 weak scatterers, whose limit is under 5 µΩ·cm, gave 0.8 to 2.3 times, and 34 that were run with spin 0.2 to 1.9. In semimetals and other hosts with few carriers, 46 gave 0.1 to 3.3 times. That leaves out the cases that we call unresolved and ten whose guests lay in another place, and no larger amount was compared. The functionals share these errors, so their spread is no bound on them.", "lab check": "This method narrowly passed its lab check on crystals. r²SCAN (or PBEsol, for three with moments) was off by a factor of 1.32 on average, where our limit for passing is 1.35, against the measured residual resistivities of 21 crystals with 2 to 26% of vacancies or solutes. It gave 0.6 to 1.3 times the measured value, but 3.5 times for one nitride whose perfect crystal is unstable. It put in the right order all ten pairs that differ only in amount, and whose measured values differ by over 20%. None had interstitials or exchanged atoms, and none was of NiAl, TiN, Ru, Mo, Rh or Ir.", "results": {"r²SCAN": {"the residual resistivity, in µΩ·cm": 7.2, "the same from each cell alone, µΩ·cm": [7.8, 7.5, 6.4], "the same from η of 0.2 to 0.6 eV, µΩ·cm": 7.8, "the same for the perfect crystal, which should give zero, µΩ·cm": 0.1, "states at the Fermi level, per eV and atom": 0.63, "the perfect crystal's states there": 0.52}, "PBEsol": {"the residual resistivity, in µΩ·cm": 7.3, "the same from each cell alone, µΩ·cm": [7.4, 7.5, 7.1], "the same from η of 0.2 to 0.6 eV, µΩ·cm": 7.9, "the same for the perfect crystal, which should give zero, µΩ·cm": 0.1, "states at the Fermi level, per eV and atom": 0.68, "the perfect crystal's states there": 0.57}, "LDA": {"the residual resistivity, in µΩ·cm": 7.4, "the same from each cell alone, µΩ·cm": [7.7, 7.3, 7.2], "the same from η of 0.2 to 0.6 eV, µΩ·cm": 8.0, "the same for the perfect crystal, which should give zero, µΩ·cm": 0.1, "states at the Fermi level, per eV and atom": 0.69, "the perfect crystal's states there": 0.57}}, "the methods' range, as % of their mean": 3, "the resistivity over the number of defects for each 100 of all the sites, µΩ·cm": {"r²SCAN": 2.4, "PBEsol": 2.4, "LDA": 2.5}, "each element's rough share of the states at the Fermi level within the atoms' spheres, in r²SCAN, %": {"Mo": 92, "Ru": 8}, "the relaxed cells, in PBEsol": {"density, g/cm³": 10.5, "the perfect crystal's density, g/cm³": 10.5, "swelling over the perfect crystal with as many sites, % by volume (unsure by 0.5 points or more)": -0.3, "the largest principal strain of any cell against the perfect crystal, at equal volumes, % (unsure by up to 2 points)": 0.2, "rms move of the atoms from their sites, Å": 0.02, "shortest and typical distance from an atom of the first element to the nearest of the second, Å": {"Ru–Ru": [2.83, 5.28], "Ru–Mo": [2.63, 2.71], "Mo–Mo": [2.64, 2.69]}}, "the first cell": {"vectors, Å": [[-3.132, -6.242, -12.478], [3.129, -12.467, 6.231], [-14.036, -1.553, 4.661]], "atoms, Å": [["Mo", -9.37, -18.74, -3.12], ["Mo", -7.8, -17.17, -4.71], ["Mo", -6.25, -15.59, -6.25], ["Mo", -6.23, -18.7, -3.12], ["Mo", -4.69, -17.15, -4.69], ["Mo", -3.13, -15.59, -6.25], ["Mo", -1.56, -14.03, -7.8], ["Mo", -1.56, -17.15, -4.69], ["Mo", -14.04, -14.03, -4.7], ["Mo", -12.49, -12.47, -6.26], ["Mo", -14.04, -17.14, -1.58], ["Mo", -12.47, -15.59, -3.14], ["Mo", -10.92, -14.03, -4.7], ["Mo", -9.37, -12.49, -6.26], ["Mo", -7.8, -10.92, -7.77], ["Mo", -6.26, -9.36, -9.37], ["Mo", -4.7, -7.8, -10.92], ["Mo", -12.47, -18.7, -0.02], ["Mo", -10.93, -17.15, -1.59], ["Mo", -9.36, -15.6, -3.1], ["Mo", -7.81, -14.01, -4.69], ["Mo", -6.24, -12.48, -6.26], ["Mo", -4.69, -10.91, -7.8], ["Mo", -3.13, -9.36, -9.36], ["Mo", -7.79, -17.16, -1.59], ["Mo", -6.25, -15.59, -3.13], ["Mo", -4.69, -14.03, -4.69], ["Mo", -3.13, -12.47, -6.25], ["Mo", -1.57, -10.91, -7.81], ["Mo", -4.68, -17.14, -1.57], ["Mo", -3.12, -15.59, -3.13], ["Mo", -1.55, -14.03, -4.69], ["Mo", 0.0, -15.59, -3.13], ["Mo", -15.6, -9.36, -6.26], ["Mo", -14.06, -7.77, -7.8], ["Mo", -14.03, -10.91, -4.7], ["Mo", -12.48, -9.34, -6.28], ["Mo", -10.92, -7.78, -7.85], ["Mo", -14.04, -14.03, -1.58], ["Mo", -12.48, -12.47, -3.14], ["Mo", -10.89, -10.91, -4.69], ["Mo", -9.38, -9.34, -6.27], ["Mo", -7.82, -7.8, -7.81], ["Mo", -6.25, -6.24, -9.36], ["Mo", -12.44, -15.58, -0.03], ["Mo", -10.93, -14.02, -1.59], ["Mo", -9.37, -12.49, -3.12], ["Mo", -6.24, -9.35, -6.26], ["Mo", -4.69, -7.79, -7.81], ["Mo", -3.13, -6.24, -9.36], ["Mo", -10.92, -17.15, 1.55], ["Mo", -7.79, -14.02, -1.59], ["Mo", -6.23, -12.48, -3.12], ["Mo", -4.72, -10.91, -4.67], ["Mo", -3.13, -9.36, -6.24], ["Mo", -15.6, -9.35, -3.14], ["Mo", -7.79, -17.15, 1.55], ["Mo", -6.27, -15.59, -0.01], ["Mo", -4.68, -14.03, -1.56], ["Mo", -3.12, -12.47, -3.13], ["Mo", -1.57, -10.91, -4.69], ["Mo", -3.13, -15.58, -0.01], ["Mo", -1.55, -14.03, -1.57], ["Mo", 0.0, -12.47, -3.13], ["Mo", 0.0, -15.59, -0.01], ["Mo", -14.04, -7.79, -4.7], ["Mo", -12.48, -6.21, -6.25], ["Mo", -14.04, -10.91, -1.58], ["Mo", -12.48, -9.35, -3.15], ["Mo", -10.92, -7.8, -4.71], ["Mo", -9.37, -6.23, -6.24], ["Mo", -12.47, -12.47, -0.02], ["Mo", -10.92, -10.91, -1.58], ["Mo", -9.37, -9.34, -3.12], ["Mo", -7.81, -7.83, -4.69], ["Mo", -6.25, -6.24, -6.24], ["Mo", -4.69, -4.68, -7.8], ["Mo", -12.47, -15.58, 3.09], ["Mo", -10.92, -14.01, 1.55], ["Mo", -9.35, -12.5, -0.02], ["Mo", -7.8, -10.91, -1.6], ["Mo", -6.23, -9.34, -3.12], ["Mo", -4.69, -7.8, -4.69], ["Mo", -3.13, -6.24, -6.24], ["Mo", -9.35, -15.58, 3.07], ["Mo", -7.78, -14.01, 1.56], ["Mo", -6.25, -12.48, -0.03], ["Mo", -4.69, -10.91, -1.54], ["Mo", -3.12, -9.35, -3.12], ["Mo", -1.57, -7.8, -4.69], ["Mo", -6.23, -15.58, 3.11], ["Mo", -4.68, -14.0, 1.56], ["Mo", -3.11, -12.48, -0.02], ["Mo", -1.57, -10.91, -1.56], ["Mo", -14.03, -10.91, 1.54], ["Mo", -1.56, -14.02, 1.55], ["Mo", 0.0, -12.47, -0.01], ["Mo", 1.56, -14.02, 1.55], ["Mo", -15.61, -6.24, -3.13], ["Mo", -14.04, -7.79, -1.58], ["Mo", -12.48, -6.23, -3.13], ["Mo", -12.48, -9.35, -0.02], ["Mo", -10.92, -7.79, -1.57], ["Mo", -9.36, -6.24, -3.12], ["Mo", -7.81, -4.68, -4.69], ["Mo", -12.48, -12.45, 3.1], ["Mo", -10.91, -10.91, 1.54], ["Mo", -9.35, -9.37, -0.02], ["Mo", -7.81, -7.79, -1.58], ["Mo", -6.24, -6.24, -3.13], ["Mo", -4.69, -4.68, -4.68], ["Mo", -10.91, -14.02, 4.66], ["Mo", -9.35, -12.46, 3.1], ["Mo", -7.77, -10.9, 1.53], ["Mo", -6.25, -9.34, -0.02], ["Mo", -4.68, -7.79, -1.56], ["Mo", -3.12, -6.24, -3.12], ["Mo", -1.56, -4.68, -4.68], ["Mo", -9.34, -15.58, 6.21], ["Mo", -7.79, -14.03, 4.67], ["Mo", -6.24, -12.47, 3.12], ["Mo", -3.11, -9.34, -0.02], ["Mo", -1.55, -7.79, -1.57], ["Mo", -4.67, -14.02, 4.69], ["Mo", -3.1, -12.48, 3.12], ["Mo", -1.59, -10.91, 1.55], ["Mo", 0.0, -9.35, -0.01], ["Mo", -1.55, -14.03, 4.68], ["Mo", 0.01, -12.47, 3.11], ["Mo", 1.55, -10.91, 1.56], ["Mo", -14.04, -4.67, -1.58], ["Mo", -14.05, -7.8, 1.53], ["Mo", -12.48, -6.24, 0.01], ["Mo", -10.92, -4.68, -1.58], ["Mo", -12.47, -9.31, 3.1], ["Mo", -10.91, -7.8, 1.53], ["Mo", -9.36, -6.23, -0.01], ["Mo", -7.8, -4.67, -1.56], ["Mo", -6.24, -3.12, -3.12], ["Mo", -10.91, -10.91, 4.66], ["Mo", -9.35, -9.33, 3.1], ["Mo", -7.8, -7.78, 1.55], ["Mo", -6.24, -6.24, -0.01], ["Mo", -4.67, -4.68, -1.57], ["Mo", -3.12, -3.12, -3.12], ["Mo", -10.89, -14.02, 7.78], ["Mo", -9.36, -12.46, 6.21], ["Mo", -7.8, -10.9, 4.65], ["Mo", -6.24, -9.34, 3.12], ["Mo", -4.68, -7.82, 1.55], ["Mo", -3.12, -6.23, -0.01], ["Mo", -1.53, -4.67, -1.56], ["Mo", -7.75, -14.01, 7.77], ["Mo", -6.25, -12.45, 6.21], ["Mo", -4.68, -10.91, 4.64], ["Mo", -3.11, -9.34, 3.12], ["Mo", -1.56, -7.8, 1.55], ["Mo", -0.01, -6.24, 0.0], ["Mo", -3.1, -12.45, 6.21], ["Mo", -1.55, -10.9, 4.66], ["Mo", 0.0, -9.35, 3.11], ["Mo", 0.01, -12.47, 6.23], ["Mo", 1.57, -10.91, 4.67], ["Mo", -14.05, -4.66, 1.53], ["Mo", -10.92, -4.67, 1.5], ["Mo", -9.36, -3.12, 0.02], ["Mo", -12.47, -9.35, 6.21], ["Mo", -10.91, -7.8, 4.67], ["Mo", -9.39, -6.2, 3.11], ["Mo", -7.79, -4.64, 1.54], ["Mo", -6.23, -3.14, -0.02], ["Mo", -10.91, -10.9, 7.78], ["Mo", -9.34, -9.35, 6.23], ["Mo", -7.8, -7.79, 4.66], ["Mo", -6.25, -6.23, 3.11], ["Mo", -4.68, -4.68, 1.56], ["Mo", -3.12, -3.12, 0.0], ["Mo", -1.55, -1.56, -1.56], ["Mo", -9.34, -12.48, 9.33], ["Mo", -7.79, -10.91, 7.78], ["Mo", -6.23, -9.35, 6.24], ["Mo", -4.68, -7.79, 4.67], ["Mo", -3.12, -6.23, 3.11], ["Mo", -1.56, -4.67, 1.55], ["Mo", -0.01, -3.11, 0.01], ["Mo", -1.55, -7.79, 4.67], ["Mo", 0.0, -6.23, 3.11], ["Mo", -12.44, -3.15, 3.1], ["Mo", -12.48, -6.23, 6.19], ["Mo", -10.91, -4.67, 4.69], ["Mo", -7.77, -4.68, 4.68], ["Mo", -6.27, -3.13, 3.12], ["Mo", -4.71, -1.56, 1.55], ["Mo", -14.03, -1.56, 4.66], ["Ru", -7.81, -10.91, -4.69], ["Ru", -9.35, -15.58, -0.02], ["Ru", -4.68, -10.91, 1.54], ["Ru", -12.46, -6.22, 3.1], ["Ru", -9.4, -3.17, 3.16], ["Ru", -7.77, -1.51, 1.52]]}, "run_times": ["relaxations with the learned potential PET-MAD, and not DFT, 4 runs (200 atoms): 14 to 41 s each on 4 vCPUs (AMD EPYC, Intel Xeon).", "PBEsol relaxation, in VASP, 8 runs (200 atoms): 426 to 1,955 s each on 32 vCPUs (AMD EPYC, Intel Xeon).", "r²SCAN single point with optical matrix elements, in VASP, 6 runs (200 atoms): 2,181 to 4,842 s each on 32 vCPUs (AMD EPYC, Intel Xeon).", "PBEsol single point with optical matrix elements, in VASP, 6 runs (200 atoms): 1,168 to 2,973 s each on 32 vCPUs (AMD EPYC, Intel Xeon).", "LDA single point with optical matrix elements, in VASP, 6 runs (200 atoms): 1,130 to 3,744 s each on 32 vCPUs (AMD EPYC)."]}